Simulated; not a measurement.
{"step": "Nb(CH3)3Cl2* → Nb(CH3)2Cl2* + CH3*", "covered_by": "Cl*, 12 in the cell, or 7.8 a nm²", "face": "NbSi₂(10-12)", "about": "Part of a network of reactions for the thermal atomic layer deposition of NbSi2 on itself. The slab was cut from the crystal at rev-vdW-DF2's lattice (a = 4.810, c = 6.607 Å), and is 7.6 Å thick, with its lowest 52% of atoms held and Si outermost. In rev-vdW-DF2 it had the lowest surface energy, by only 1 to 3%, of 24 endings of 6 low-index faces that aren't polar, each in its smallest cell, at chemical potentials midway between those of the film's equilibria with its two neighbouring solids. In rev-vdW-DF2's tests of this slab with Cl, CO and an adatom, a finer k-mesh than the energies' moved an energy of adsorption by up to 0.006 eV (0.5%), a wider cell (where the site was the same) by 0.01 eV (1.0%), and more held layers by 0.03 eV (2.5%), where the percentages are of those energies' mean size.", "method": "Plane-wave PAW DFT in our DFT code. rev-vdW-DF2 made the structures and vibrations, from starts that learned potentials proposed, and r²SCAN+rVV10, optB88-vdW and RPBE are single points on those structures. optB88-vdW is close kin to rev-vdW-DF2, so their agreement shows little. RPBE has no dispersion, so it binds large fragments too weakly, to the slab and to each other. A star marks what is adsorbed. Energies are electronic, with no zero-point energy unless they say so. PET-MAD ran with D3 dispersion. The slab is Nb27Si60, with its lowest 45 atoms held, in a cell of 1.53 nm² by 27.5 Å, with a dipole correction. Its k-mesh is 2×2 shifted for structures and 3×3 shifted for energies, which are extrapolated from a Gaussian smearing of 0.2 eV. Each energy had a search for lower electronic states. rev-vdW-DF2's also tested for a magnet, and the other methods have spin only where it found one. In a bond or a structure the slab's atoms are marked (s) and the layer's (l), and z is from the slab's highest atom under the layer alone. Atoms count as bonded within 1.22 times the sum of their covalent radii plus 0.1 Å, and hollows of different stacking aren't told apart. Wavenumbers are with the slab held still, so by the reduced mass the stretch of a bond to one of its atoms is too low, by up to about half where that atom is much the lighter. The layer is held still too, so the stretch of a heavy atom's bond to one of its light atoms can be several times too low. The layer's copies are spectators, and whatever the equation names is added to them. Every structure has that same count, which stay whole on the slab but are arranged anew, and its energy is taken against the layer alone, as its own search arranged it, which needn't be the lowest way. What is added can squeeze the spectators into the rest of a small cell, which can cost more than on a wide face at this coverage. Only a metal atom that is added, bare or in a complex, may bond to spectators, and not if one of its ligands is their like. Any other bond to one counts as another species, and so as another step. Whether such a layer would form, or last at a process's temperature, isn't tested here. Each reactant and product is at its lowest found, in a cell of its own with the whole layer. But Nb(CH3)3Cl2* was sought by landing the free molecule, so a lower form may lie behind a barrier. A path may pass through such a form, and the values still count from the given one.", "the_layer_alone_in_rev-vdW-DF2": {"copies_by_their_bonds": {"Cl to 1 Nb and 1 Si": 6, "Cl to 1 Si": 5, "Cl to 1 Nb": 1}, "it_rebuilds_the_face": "It moves atoms of the slab by up to about 1.1 Å."}, "search": "The learned potential PET-MAD began 36 scans and 80 guesses with the bonds half made, tried tops in 96 further arrangements of the spectators, and refined the lowest. DFT tried 2 of its lowest paths, and a lower one may exist. Moves between sites, of the spectators too, are taken to be faster than the step.", "known_errors": ["Against 15 barriers of small molecules on Ru, Rh, Ir and NiAl, derived from measurements (three are those of functionals that match molecular beams, one of them RPBE), the mean absolute error was 0.41 eV (46% of the mean size) in rev-vdW-DF2, 0.50 (55%) in r²SCAN+rVV10, 0.35 (39%) in optB88-vdW and 0.16 (18%) in RPBE. On average rev-vdW-DF2 put the 7 from the gas 0.56 eV (77%) too low, the 5 splittings on the surface 0.29 eV (31%) too low and the 3 recombinations 0.28 eV (22%) too high. In rev-vdW-DF2, 29 differences between them of over 0.2 eV (0.87 on average) were 58% off, and 86% had the right sign. So rev-vdW-DF2 missed our pass mark (0.2 eV and 25%, with differences under 50% off and 85% right in sign). RPBE met it. Trends between faces are barely tested. No measured case had a halogen, a precursor or a large ligand, or was on Mo or a silicide.", "In all 26 whole reactions that were checked against tabulated enthalpies (of metal halides, carbonyls and RuO₄), all four methods put the way from the gaseous precursor to the film too far uphill, by a mean 1.6 to 1.9 eV a molecule (47% to 57% of the mean size). Their spread doesn't show this error, and how it's shared among the steps is unknown.", "That check is of clean faces. Among spectators only two values were checked, water's binding among O on Ru and CO's barrier to burning among O on Rh (with 0.44 of a layer, against the measured 0.5), and the mean absolute error was 0.18 eV (20% of the mean size) in rev-vdW-DF2, 0.33 (37%) in r²SCAN+rVV10, 0.18 (21%) in optB88-vdW and 0.27 (30%) in RPBE. These are too few for a pass.", "A lower arrangement may exist. A fragment that is no step's reactant has seldom had such a start.", "Of 161 random states and tops on covered faces, a search twice as long from another seed found one lower by over 0.1 eV for 29 (18%), by 1.12 eV at most, and only a higher one for 25. It found one for 1 of the 2 that had none.", "In 14 random cases with no spin in the narrower cells, VASP's r²SCAN+rVV10 gave the saddles' heights over their two ends within 0.008 eV of this program's on average (1.0% of their mean size), and 0.04 eV at worst."], "outcome": "The top is a saddle that was converged on DFT's forces, with a negative curvature along its mode. DFT relaxations from its two sides gave the structures before and after it. Those could stop at 0.05 eV/Å, so either may be a shelf and no true minimum. It's the highest point of a path of several stages, not all of which DFT followed. The reactants are still whole on both sides of this saddle, so it only changes how they're bound. A further search went on from there towards the products, and its top lies 0.26 eV lower in rev-vdW-DF2, though that is no converged saddle.", "top_above_the_reactants_eV": {"covered": {"rev-vdW-DF2": 0.57, "r²SCAN+rVV10": 0.63, "optB88-vdW": 0.72, "RPBE": 1.35, "range": "0.78 eV, 95% of their mean size (0.15 eV without RPBE)"}, "clean": {"rev-vdW-DF2": 0.16, "r²SCAN+rVV10": 0.17, "optB88-vdW": 0.16, "RPBE": 0.15}}, "top_above_the_free_molecule_eV": {"covered": {"r²SCAN+rVV10": 0.11, "optB88-vdW": 0.07, "RPBE": 1.65, "signs": "agree"}, "clean": {"rev-vdW-DF2": -1.55, "r²SCAN+rVV10": -1.51, "optB88-vdW": -1.4, "RPBE": 0.56}}, "rise_of_the_top_from_the_clean_face_eV": {"rev-vdW-DF2": 1.65, "r²SCAN+rVV10": 1.61, "optB88-vdW": 1.47, "RPBE": 1.09, "range": "0.56 eV, 38% of their mean size (0.18 eV without RPBE)", "signs": "agree"}, "rates": {"about": "By transition-state theory, at kT/h over the highest in free energy of the top and the two sides, with no tunnelling, diffusion or count of equivalent paths. Where two fragments meet, a constant is per site, and is to be multiplied by both coverages. The adsorbate's atoms vibrate harmonically on a rigid slab, with imaginary modes and those under 50 cm⁻¹ raised to that, which understates the entropy of what is loosely bound. They leave out the layer's own vibrations and the entropy of its arrangements. The products apart have no energy here, so no rise to them is counted.", "°C": [200, 300, 400], "forward": {"rev-vdW-DF2_zero_point_change_to_the_top_eV": -0.02, "rev-vdW-DF2_prefactor_over_the_top_at_300_°C_per_s": "1.2e+12", "log10_rate_constant_per_s": {"rev-vdW-DF2": [6.2, 7.3, 8.0], "r²SCAN+rVV10": [5.6, 6.7, 7.5], "optB88-vdW": [4.6, 5.9, 6.8], "RPBE": [-2.1, 0.4, 2.2], "range": [8.3, 6.9, 5.8], "range_without_RPBE": [1.6, 1.4, 1.2]}}, "from_the_gas": {"about": "Of an ideal gas that is trapped at every collision, and then either leaves or takes this step, on 15 sites a nm². It assumes a free way to where the path begins, which may be a ready hole in the layer, so the real chance may be orders of magnitude lower.", "collisions_per_site_and_s_at_10_Pa": [5600.0, 5100.0, 4700.0], "log10_chance_per_collision_if_the_way_in_is_free": {"rev-vdW-DF2": [-6.5, -6.2, -5.9], "r²SCAN+rVV10": [-6.7, -6.3, -6.0], "optB88-vdW": [-6.2, -5.9, -5.7], "RPBE": [-23.1, -19.8, -17.5], "range": [16.9, 13.9, 11.8], "range_without_RPBE": [0.5, 0.4, 0.3]}}}, "in_rev-vdW-DF2": {"apart": {"Nb(CH3)3Cl2*": "it lies clear of the slab"}, "along_the_path": {"before": {"eV_against_the_top_on_the_structures_mesh": -0.15, "parting_Nb1–C2_Å": 2.18, "bonded": "no bond to the slab"}, "top": {"eV_against_the_top_on_the_structures_mesh": 0.0, "parting_Nb1–C2_Å": 2.34, "bonded": "C to 1 Si"}, "after": {"eV_against_the_top_on_the_structures_mesh": -0.01, "parting_Nb1–C2_Å": 2.44, "bonded": "C to 1 Si"}}, "at_the_top": {"bonds_to_the_slab_Å": {"C2–Si(s)": [2.19]}, "own_bonds_Å": {"Nb1–C2": 2.34, "Nb1–C6": 2.14, "Nb1–C10": 2.14, "Nb1–Cl14": 2.31, "Nb1–Cl15": 2.32}, "bader_charge_e": 0.07, "bader_charges_e": {"Nb1": 2.05, "C2": -0.68, "C6": -0.4, "C10": -0.39, "Cl14": -0.5, "Cl15": -0.51}, "work_function_eV": {"the_layer_alone": 5.55, "with_it": 4.69}, "wavenumbers_cm-1": "171i 24 33 36 68 68 72 84 90 96 129 193 204 213 233 242 277 328 383 465 510 549 622 638 654 663 879 898 1138 1148 1286 1306 1350 1360 1371 1374 2867 2906 2921 2999 3013 3037 3051 3058 3074", "to_the_nearest_spectators_Å": ["H4–Cl(l) 2.37", "H5–Cl(l) 2.60", "H4–Cl(l) 2.95"], "structure_Å": "Nb1 0.00 0.00 3.85; C2 -0.36 0.13 1.53; H3 -0.66 1.18 1.59; H4 -1.10 -0.67 1.62; H5 0.71 -0.12 1.47; C6 -1.62 0.36 5.20; H7 -1.22 0.78 6.13; H8 -2.19 -0.55 5.41; H9 -2.28 1.11 4.72; C10 1.91 -0.42 4.73; H11 2.28 -1.41 4.44; H12 2.65 0.35 4.49; H13 1.70 -0.41 5.82; Cl14 0.52 2.25 3.95; Cl15 -0.43 -2.28 3.84; Si(s) -0.39 0.10 -0.66; Cl(l) -2.09 -2.74 1.01; Cl(l) 2.15 -2.27 1.25; Cl(l) -3.64 0.08 0.32"}}, "notes": ["Nb(CH3)3Cl2* is bound differently on the clean face (Nb to 3 Nb and 3 Si; C to 1 Si; C to 1 Nb; H to 1 Nb; Cl to 1 Nb (×2)), so the two faces' values are of unlike states.", "The two faces' tops are bound in unlike ways, so their difference includes a change of path.", "In RPBE the reactant lies above the free molecule at this structure, so barriers and rates from that state mean little there."], "doubts": ["The barrier to getting through the layer from the gas has no estimate here, and may be what limits this step.", "Some of these results are doubtful; see the notes after them."], "notes_on_the_results": {"doubts": ["Nb(CH3)3Cl2*, with the layer, moves an atom of the slab by about 1.07 Å, so it doesn't simply lie on the face as that was cut.", "In rev-vdW-DF2 1 of 5 starts of Nb(CH3)3Cl2* didn't stay as they were. The lowest of those moved an atom of the surface by 2.0 Å, 1.33 eV above the given state.", "The top, with the layer, moves an atom of the slab by about 0.98 Å, so it doesn't simply lie on the face as that was cut."]}, "run_times": ["a search for a fragment's layers with the learned potential PET-MAD (107 atoms): 3,596 s on 16 vCPUs (AMD EPYC).", "anneals by molecular dynamics, and relaxations with a learned potential, and not DFT (99 atoms): 92 s on one shared H100.", "relaxations with a learned potential, and not DFT (99 atoms): 1 s on one shared H100.", "rev-vdW-DF2 relaxation of a slab in our DFT code, 4 runs (99 atoms): 76 to 120 s each on 16 vCPUs (AMD EPYC).", "rev-vdW-DF2 single point on a slab in our DFT code, with a search for lower electronic states, 4 runs (99 to 114 atoms): 33 to 578 s each on 16 vCPUs (AMD EPYC, Intel Xeon).", "a search for a fragment's poses with the learned potential PET-MAD (102 atoms): 1,352 s on 16 vCPUs (AMD EPYC).", "a search for a step's saddles with the learned potential PET-MAD, 3 runs (102 to 114 atoms): 1,294 to 4,439 s each on 16 vCPUs (AMD EPYC).", "a search for a fragment's poses among spectators with the learned potential PET-MAD (114 atoms): 1,114 s on 16 vCPUs (AMD EPYC).", "rev-vdW-DF2 search for a saddle and its ends in our DFT code, with the learned potential PET-MAD choosing the steps, 2 runs (114 atoms): 2,705 to 3,343 s each on 16 vCPUs (AMD EPYC, Intel Xeon).", "r²SCAN+rVV10 single point on a slab in our DFT code, with a search for lower electronic states, 2 runs (99 to 114 atoms): 321 to 432 s each on 16 vCPUs (Intel Xeon).", "optB88-vdW single point on a slab in our DFT code, with a search for lower electronic states, 2 runs (99 to 114 atoms): 113 to 150 s each on 16 vCPUs (Intel Xeon).", "RPBE single point on a slab in our DFT code, with a search for lower electronic states, 2 runs (99 to 114 atoms): 64 to 134 s each on 16 vCPUs (AMD EPYC, Intel Xeon).", "rev-vdW-DF2 force constants of an adsorbate by finite differences in our DFT code, 3 runs (114 atoms): 485 to 1,855 s each on 16 vCPUs (AMD EPYC, Intel Xeon)."]}